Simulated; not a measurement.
{"formula": "C5H12ClNO", "space_group": "P2_1/c", "property": "refractive index and optical absorption", "method": {"name": "r²SCAN+rVV10 by independent particles, moved to HSE06's gap, without excitons, local fields, phonons or spin–orbit coupling", "program": "dft", "known_error": "In our tests on three crystals of molecules or rare-gas atoms the refractive index was 6 to 9% too high, partly because their relaxed cells are denser than the measured ones."}, "notes": ["The onsets rest on HSE06's gap, which is too narrow in such crystals, and leave out excitons, which lower a real edge and so take back much of that error, or reverse it. In our two tests, that gap lay 0.3 and 0.4 eV above the measured edge of absorption.", "The remaining notes are on the crystal's structure and ground state.", "In a crystal of molecules, the gap in r²SCAN+rVV10 was typically 35 to 45% narrower than by G₀W₀ in our tests."], "caution": "Some of these results are doubtful; see the notes after them.", "structure": {"cell": {"a": 5.154, "b": 25.162, "c": 5.058, "beta": 96.11}, "sites": [["C", "4e", 0.0163, 0.085, 0.1441], ["C", "4e", 0.0541, 0.6423, 0.4214], ["C", "4e", 0.1062, 0.0775, 0.4364], ["C", "4e", 0.1766, 0.1785, 0.1711], ["C", "4e", 0.3267, 0.1169, 0.5198], ["H", "4e", 0.0581, 0.5844, 0.9473], ["H", "4e", 0.1132, 0.6475, 0.6336], ["H", "4e", 0.1231, 0.2199, 0.1308], ["H", "4e", 0.1087, 0.1844, 0.5552], ["H", "4e", 0.1642, 0.0703, 0.0232], ["H", "4e", 0.1743, 0.0368, 0.4756], ["H", "4e", 0.2198, 0.6541, 0.3161], ["H", "4e", 0.2718, 0.7416, 0.756], ["H", "4e", 0.3441, 0.1697, 0.0618], ["H", "4e", 0.3867, 0.1135, 0.7325], ["H", "4e", 0.4499, 0.7075, 0.9625], ["H", "4e", 0.4972, 0.1065, 0.4186], ["O", "4e", 0.2755, 0.7254, 0.9326], ["N", "4e", 0.2607, 0.1724, 0.4555], ["Cl", "4e", 0.266, 0.5427, 0.4516]], "relaxed_in": "r²SCAN+rVV10", "starting_structure": "a measured one from the Crystallography Open Database"}, "values": {"refractive_index_at_long_wavelengths": 1.62, "electronic_permittivity": 2.62, "refractive_index_at_589_nm": 1.63, "refractive_index_at_589_nm_by_polarisation": {"at 19° from c": 1.6, "along b": 1.63, "at 25° from a": 1.66}, "birefringence_at_long_wavelengths": 0.057, "birefringence_at_589_nm": 0.061, "abbe_number": 63, "onset_of_direct_absorption_at_1_per_μm_eV": 6.07, "onset_above_band_gap_eV": 0.14, "onset_of_direct_absorption_at_10_per_μm_eV": 6.19, "direct_absorption_at_589_nm_per_μm": 0, "efficiency_of_an_ideal_solar_cell_0.5_μm_thick_by_direct_absorption_percent": 0.0}, "ground_state": {"method": "r²SCAN+rVV10", "program": "dft", "energy_above_hull_meV_per_atom": 144, "magnetic_order": "none"}, "notes_on_the_results": {"notes": ["Every transition is moved up by 1.16 eV, which makes the least direct gap 5.93 eV, as in HSE06. That is also its band gap.", "The transition across r²SCAN+rVV10's least direct gap, at Γ, is weak: its Kane energy 2|p|²/m is 0.03 eV, as a mean over polarisations. The first transition at that point whose mean Kane energy is 1 eV or more lies 1.42 eV higher.", "Some polarisation reaches 1 per μm at 6.04 eV, but from 6.50 to 6.76 eV none does, and only at 7.11 eV do they all. The first polarisation lies along b and the last at 35° from c, 90° apart. In between, the strongest absorption falls back to 0.00 per μm, at 6.58 eV.", "Up to 13 eV, the mean ε₂, smoothed by 0.1 eV, has peaks of 0.69 at 6.3 eV, 3.7 at 9.4 eV and 3.1 at 12.0 eV.", "A weaker band lies below the main absorption, and the onset at 1 per μm may be either's.", "The remaining notes are on the crystal's structure and ground state.", "Its volume ends 8% smaller than in the measured structure from which it began. The calculation leaves out thermal and zero-point expansion.", "Another structure of this formula, a measured one (COD 7219502) in space group P2_1/c too, made of separate Cl and C₅H₁₂ON groups, lies 41 meV per atom below the crystal."]}, "run_times": {"this_property": ["HSE06 single point with band energies (80 atoms, 15 k-points, bands at 7 k-points): 40 s on 32 vCPUs (Intel Xeon).", "r²SCAN+rVV10 single point with independent-particle optics (80 atoms, 30 k-points, 273 bands, k·p interpolation between the k-points): 81 s on 16 vCPUs (Intel Xeon).", "r²SCAN+rVV10 single point with independent-particle optics (80 atoms, 30 k-points, 1 k-point for the optics, 121 empty bands): 59 s on 16 vCPUs (Intel Xeon).", "Together these used 59 vCPU-minutes."]}}